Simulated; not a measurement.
{"formula": "TlAg2CeBr6", "space_group": "R3", "property": "band gap", "method": {"name": "HSE06, without phonons or spin–orbit coupling", "program": "dft", "known_error": "We have no test on such magnets, and in our tests on 44 magnetic insulators of 3d metals HSE06 missed the measured gap by 0.7 eV on average."}, "notes": ["The least direct gap is taken within one spin.", "Spin–orbit coupling, which is left out, may narrow this gap.", "In our tests on 202 insulators with thallium, it took 0.15 eV off the gap in the median, and up to 1.0.", "Coordinates of k are in the reciprocal axes of the conventional cell.", "The remaining notes are on the crystal's structure and ground state.", "r²SCAN+U can choose the wrong magnetic order, or give one to a crystal that really has none."], "caution": "The crystal's structure or ground state is in some doubt; see the notes after the results.", "structure": {"cell": {"a": 7.452, "c": 20.375}, "sites": [["Tl", "3a", 0, 0, 0], ["Ag", "3a", 0, 0, 0.1919], ["Ag", "3a", 0, 0, 0.7062], ["Ce", "3a", 0, 0, 0.5181], ["Br", "9b", 0.0032, 0.3481, 0.4484], ["Br", "9b", 0.0766, 0.7385, 0.2781]], "relaxed_in": "r²SCAN+U (U = 1 eV on Ce)", "starting_structure": "a calculated one from the Alexandria database"}, "values": {"band_gap_eV": 3.52, "gap_type": "between opposite spins", "valence_top_at": "zone-boundary point k = (0, 0.5, 1)", "conduction_bottom_at": "Γ", "least_direct_gap_eV": 3.59, "least_direct_gap_at": "Γ", "band_gap_with_spin_orbit_eV": null, "sizes_of_the_largest_moments_within_atomic_spheres_μB": {"Ce": 0.99}}, "ground_state": {"method": "r²SCAN+U", "program": "dft", "energy_above_hull_meV_per_atom": 43, "band_gap_eV": 2.11, "band_gap_with_spin_orbit_eV": 2.04, "magnetic_order": "ferromagnetic", "kind_of_order_is_decided_in_this_method": false}, "notes_on_the_results": {"notes": ["The valence top is in the majority spin, and the conduction bottom in the other.", "HSE06 with spin–orbit coupling isn't set up here for magnets. The change that the coupling makes in r²SCAN+U would leave a gap of 3.45 eV, but what it does to this partly filled shell there needn't hold in HSE06.", "The remaining notes are on the crystal's structure and ground state.", "The magnetic order is undecided, since the lowest states are too close to rank with confidence. The spins lie 7.5 Å or more apart and hardly couple, so they would be paramagnetic at all but the lowest temperatures."]}, "run_times": {"this_property": ["HSE06 single point with band energies (10 atoms, 25 k-points, bands at 4 k-points, spin-polarised): 2.9 min on 16 vCPUs (Intel Xeon)."]}}